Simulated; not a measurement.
{"formula": "C17H15N3", "space_group": "P-1", "property": "relaxed structure and formation energy", "method": {"name": "r²SCAN+rVV10", "program": "dft", "known_error": "On molecular and organic crystals with hydrogen in our tests, none with a Hubbard U, it put 14 formation energies 0.1 eV per atom below their measured enthalpies, and made volumes 5% too small, on average. Its competing phases and elements may have used any of our builds. Put on one zero, their energies agreed within 0.13 meV per atom in nine of ten, but about one magnetic run in fifty ended in another state."}, "notes": ["The hull is built from a list of measured and predicted phases of these elements, in the same method. Most of those were relaxed by a learned potential and then loosely by DFT, which in a few left the potential's cell as it was.", "The formation energy leaves out zero-point energy, which matters with so much hydrogen.", "The cohesive energy is relative to free atoms, and not to free molecules.", "An organic compound can lie far above the hull and still keep, since its bonds change only over high barriers.", "The groups are judged by their atoms' distances, and leave out bonds to metals.", "A label such as C1 counts that element's sites, in the structure's order.", "The formation energy is relative to graphite, H₂ molecules and N₂ molecules.", "Our list of phases has no other structure of this formula, so none was compared.", "In a crystal of molecules, the gap in r²SCAN+rVV10 was typically 35 to 45% narrower than by G₀W₀ in our tests."], "structure": {"cell": {"a": 8.016, "b": 9.145, "c": 9.998, "alpha": 109.28, "beta": 103.14, "gamma": 106.73}, "sites": [["C", "2i", 0.006, 0.2693, 0.0136], ["C", "2i", 0.0601, 0.3947, 0.6929], ["C", "2i", 0.0823, 0.046, 0.7969], ["C", "2i", 0.0901, 1.003, 0.1839], ["C", "2i", 0.1144, 0.5496, 0.8124], ["C", "2i", 0.1205, 0.7282, 0.3575], ["C", "2i", 0.1299, 0.8936, 0.0746], ["C", "2i", 0.183, 0.3173, 0.9987], ["C", "2i", 0.1965, 0.358, 0.6189], ["C", "2i", 0.1972, 0.535, 0.1749], ["C", "2i", 0.2214, 0.2042, 0.8892], ["C", "2i", 0.2471, 0.6962, 0.2909], ["C", "2i", 0.2592, 0.4722, 0.5408], ["C", "2i", 0.3102, 0.6747, 0.8758], ["C", "2i", 0.3545, 0.7559, 0.7687], ["C", "2i", 0.409, 0.648, 0.6479], ["C", "2i", 0.4238, 0.8211, 0.3276], ["H", "2i", 0.1088, 0.9588, 0.709], ["H", "2i", 0.1312, 0.2263, 0.5357], ["H", "2i", 0.1375, 0.4826, 0.4746], ["H", "2i", 0.1617, 0.8516, 0.4476], ["H", "2i", 0.1946, 0.1296, 0.2548], ["H", "2i", 0.2611, 0.9378, 0.0593], ["H", "2i", 0.2355, 0.7792, 0.7158], ["H", "2i", 0.32, 0.3685, 0.7022], ["H", "2i", 0.3156, 0.41, 0.4595], ["H", "2i", 0.3414, 0.7681, 0.9886], ["H", "2i", 0.3546, 0.2425, 0.8748], ["H", "2i", 0.4005, 0.6071, 0.8904], ["H", "2i", 0.4501, 0.716, 0.581], ["H", "2i", 0.4692, 0.8797, 0.8351], ["H", "2i", 0.4675, 0.3668, 0.2938], ["N", "2i", 0.0151, 0.4136, 0.1283], ["N", "2i", 0.2981, 0.4805, 0.0993], ["N", "2i", 0.4327, 0.0784, 0.6476]], "relaxed_in": "r²SCAN+rVV10", "before_relaxation": {"source": "a measured one from the Crystallography Open Database", "space_group": "P-1", "cell": {"a": 8.105, "b": 9.292, "c": 10.283, "alpha": 109.67, "beta": 102.76, "gamma": 107.14}, "sites": [["C", "2i", 0.0048, 0.272, 0.0137], ["C", "2i", 0.0559, 0.396, 0.6946], ["C", "2i", 0.08, 0.051, 0.8032], ["C", "2i", 0.0897, 0.9965, 0.1784], ["C", "2i", 0.1112, 0.548, 0.8098], ["C", "2i", 0.1243, 0.7248, 0.3543], ["C", "2i", 0.1305, 0.8889, 0.0729], ["C", "2i", 0.1789, 0.3192, 0.999], ["C", "2i", 0.1878, 0.3563, 0.6193], ["C", "2i", 0.1958, 0.5343, 0.1725], ["C", "2i", 0.2164, 0.207, 0.8917], ["C", "2i", 0.247, 0.6932, 0.2886], ["C", "2i", 0.253, 0.4674, 0.5438], ["C", "2i", 0.3061, 0.6715, 0.8708], ["C", "2i", 0.3539, 0.7483, 0.7658], ["C", "2i", 0.404, 0.6394, 0.6466], ["C", "2i", 0.4277, 0.817, 0.3273], ["H", "2i", 0.1016, 0.9739, 0.728], ["H", "2i", 0.1266, 0.2386, 0.5443], ["H", "2i", 0.1454, 0.4813, 0.4905], ["H", "2i", 0.1615, 0.8303, 0.4344], ["H", "2i", 0.1804, 0.1065, 0.2403], ["H", "2i", 0.2459, 0.9233, 0.06], ["H", "2i", 0.2468, 0.7667, 0.718], ["H", "2i", 0.2974, 0.367, 0.6936], ["H", "2i", 0.2986, 0.4092, 0.4693], ["H", "2i", 0.3276, 0.7619, 0.9661], ["H", "2i", 0.3333, 0.2382, 0.8806], ["H", "2i", 0.3896, 0.616, 0.8903], ["H", "2i", 0.4383, 0.6988, 0.5865], ["H", "2i", 0.4591, 0.8584, 0.8242], ["H", "2i", 0.4856, 0.3744, 0.3048], ["N", "2i", 0.0153, 0.4148, 0.128], ["N", "2i", 0.2952, 0.4813, 0.0979], ["N", "2i", 0.4287, 0.0849, 0.6442]]}}, "values": {"formation_energy_eV_per_atom": -0.002, "energy_above_hull_meV_per_atom": 178, "cohesive_energy_eV_per_atom": 5.16, "band_gap_eV": 2.25, "gap_is_direct": false, "least_direct_gap_eV": 2.3, "density_g_per_cm3": 1.4, "volume_Å3_per_atom": 8.84, "magnetic_order": "none", "covalent_groups_of_non_metals_per_formula_unit": {"C17H15N3": 1}, "dimensions_of_bonding": 0, "is_polar": false, "nearest_neighbours_Å": {"C–H": 1.08, "C–N": 1.16, "C–C": 1.38}, "neighbours": {"C1, C5 and C8": "2 C at 1.38 to 1.49 Å and 1 N at 1.37 to 1.40 Å", "C2": "3 C (1 at 1.38, 1 at 1.40 and 1 at 1.51 Å)", "C3, C4, C6, C7 and C11": "1 H at 1.08 Å and 2 C at 1.38 to 1.40 Å (C–C–C 118 to 122°)", "C9, C13, C14, C15 and C16": "2 H at 1.08 to 1.10 Å (106 to 107° apart) and 2 C at 1.49 to 1.54 Å (C–C–C 112 to 115°)", "C10": "2 N at 1.32 and 1.41 Å and 1 C at 1.41 Å", "C12": "3 C (1 at 1.38 and 2 at 1.41 Å)", "C17": "1 N at 1.16 Å and 1 C at 1.41 Å (N–C–C 178°)", "H1, H2, H3, H4, H5, H6, H7, H8, H9, H10, H11, H12, H13, H14 and H15": "1 C at 1.08 to 1.10 Å", "N1": "3 C (1 at 1.38, 1 at 1.40 and 1 at 1.41 Å)", "N2": "2 C at 1.32 and 1.37 Å (105° apart)", "N3": "1 C at 1.16 Å"}, "lowest_mixture_of_other_formulas": [{"formula": "C", "share_of_atoms": 0.443}, {"formula": "NH3", "space_group": "P2_13", "share_of_atoms": 0.343, "formation_energy_eV_per_atom": -0.365, "structure_is_from": "the Materials Project"}, {"formula": "CH4", "space_group": "I-43m", "share_of_atoms": 0.214, "formation_energy_eV_per_atom": -0.258, "structure_is_from": "the Materials Project"}], "energy_above_that_mixture_meV_per_atom": 178}, "measured": ["Measured at 143 K: a = 8.105 Å, b = 9.292 Å, c = 10.283 Å, α = 109.67°, β = 102.76° and γ = 107.14° (Elgemeie et al., Acta Crystallographica C 54, 1107, 1998; COD 2007503). The relaxed volume is 5.0% smaller. In the measured cell, the relaxed fractional coordinates put every atom but H within 0.09 Å of its measured place, and every H within 0.23 Å. A measured place of H is often rough, above all where it was found with X-rays, which hardly see H and put it too near the atom that it is bonded to."], "notes_on_the_results": {"notes": ["DFT reaches this structure both by itself and after a learned potential has taken the relaxation's first steps. No distortion of lower symmetry was looked for, except any that an order of spins or orbitals brings, so the crystal may be unstable against one.", "The strongest bonds, judged by their lengths, form separate C₁₇H₁₅N₃ groups, and the shortest contact between those is H–H at 2.07 Å. Between atoms other than H it is C–N at 3.26 Å.", "No moments survive from a start with parallel spins.", "The band gap is indirect, from the zone-boundary point k = (0.5, 0, −0.5) to a point near k = (0.13, −0.2, 0.45). The least direct gap lies at a point near k = (0.26, −0.25, 0.44). Here k is in the reciprocal axes of the conventional cell."]}, "run_times": {"relaxation_and_ground_state": ["The learned potential PET-MAD, first guess at the structure, which DFT may not use (70 atoms): 1.8 min on 4 vCPUs (AMD EPYC).", "r²SCAN+rVV10 single point, 2 runs (70 atoms, 18 k-points, spin-polarised): 15 to 18 s each on 16 vCPUs (AMD EPYC).", "r²SCAN+rVV10 relaxation, 5 runs (70 atoms): from 11 s (18 k-points, 2 steps) to 39 s (80 k-points, 2 steps) on 16 vCPUs, summing to 2.2 min.", "r²SCAN+rVV10 single point with band energies, 3 runs (70 atoms, 18 k-points): from 11 s (bands at 15 k-points) to 23 s (bands at 97 k-points) on 16 vCPUs (AMD EPYC), summing to 53 s.", "Together these used 66 vCPU-minutes."]}}